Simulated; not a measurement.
{"formula": "SrFe(CO3)2", "space_group": "P-1", "property": "band gap and magnetic moments under pressure", "method": {"name": "r²SCAN+U (U = 2.5 eV on Fe), from cells of slightly less and more volume with the shape and atoms relaxed, at 0 K", "program": "dft", "known_error": "In our tests of r²SCAN on nine mostly stiff crystals without moments, the gap's dE/d ln V was on average 1.0 eV from the measured one and its dE/dP 7 meV per GPa, though a soft crystal's error per GPa can be many times that, and those tests say nothing of a magnet's slopes."}, "notes": ["The remaining notes are on the crystal's structure and ground state.", "In our tests on oxides, the gap in r²SCAN with a U missed measured ones by 0.5 eV on average, and was about as often too wide as too narrow.", "r²SCAN+U can choose the wrong magnetic order, or give one to a crystal that really has none.", "With a U, an order of the d orbitals can distort a crystal far more than it really does."], "values": {"gap_slope_with_pressure_meV_per_GPa": -24.5, "gap_slope_with_log_volume_eV": 2.06, "least_direct_gap_slope_with_log_volume_eV": 2.01, "log_moment_slope_with_log_volume": 0.02, "hydrostatic_bulk_modulus_GPa": 84.2}, "structure": {"cell": {"a": 4.912, "b": 4.916, "c": 6.205, "alpha": 90.56, "beta": 112.41, "gamma": 118.42}, "sites": [["Sr", "1a", 0, 0, 0], ["Fe", "1g", 0, 0.5, 0.5], ["C", "2i", 0.4773, 0.2409, 0.722], ["O", "2i", 0.2405, 0.2906, 0.7203], ["O", "2i", 0.2428, 0.5274, 0.2702], ["O", "2i", 0.438, 0.9651, 0.7305]], "relaxed_in": "r²SCAN+U (U = 2.5 eV on Fe)", "starting_structure": "a calculated one from the Open Quantum Materials Database"}, "ground_state": {"method": "r²SCAN+U", "program": "dft", "energy_above_hull_meV_per_atom": 22, "band_gap_eV": 3.32, "magnetic_order": "antiferromagnetic"}, "notes_on_the_results": {"notes": ["With 2% less and more volume (steps of 0.02 in ln V), and the shape and atoms relaxed, in the same magnetic order, the pressure changes by +1.75 and −1.61 GPa, which is a bulk modulus of 84.2 GPa. Each 1% of volume changes a by 0.15%, b by 0.19% and c by 0.60%, and the angles too.", "The r²SCAN+U gap changes by −43 meV when squeezed and by +40 meV when stretched, so dE/d ln V is 2.06 eV and dE/dP is −24.5 meV per GPa.", "The least direct gap changes by −41 meV when squeezed and by +39 meV when stretched, so its dE/d ln V is 2.01 eV and its dE/dP is −23.8 meV per GPa.", "The integral of the spin density's size, which is 0.40 μB per atom, changes by −0.05% when squeezed and by +0.04% when stretched, so d ln m/d ln V is 0.02.", "The remaining notes are on the crystal's structure and ground state.", "The crystal's relaxation began in space group R-3m with 10 atoms in the primitive cell, and didn't keep that symmetry."]}, "run_times": {"this_property": ["r²SCAN+U relaxation in a fixed cell, 11 runs (20 atoms, 168 k-points, spin-polarised): from 34 s (2 steps) to 3.6 min (5 steps) on 16 vCPUs (Intel Xeon), summing to 20 min.", "r²SCAN+U single point with band energies, 3 runs (20 atoms, 168 k-points, bands at 97 k-points, spin-polarised): 40 to 52 s each on 16 vCPUs (Intel Xeon), summing to 2.2 min.", "Together these used 6.0 vCPU-hours."]}}